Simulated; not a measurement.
{"formula": "CoFe2O4", "space_group": "Imma", "property": "the elastic constants, and the bulk, shear and Young's moduli", "method": {"name": "small strains, starting from the crystal as relaxed in PBEsol", "program": "our DFT code", "run_in": "PBEsol", "as_run": ["Our DFT code strained the relaxed crystal, in PBEsol."], "by_quantity": ["elastic constant C₁₁, elastic constant C₁₂, elastic constant C₁₃, elastic constant C₃₃, elastic constant C₄₄, elastic constant C₆₆: PBEsol; in the model cell's axes, which needn't be the real crystal's"], "in_general": "The cell is strained slightly along each independent direction, its atoms are relaxed, and the elastic constants are read from the stresses, in the ground state's own method and magnetic order. The moduli are Hill's means for a dense polycrystal at 0 K. They say how a perfect crystal gives at first, and nothing of when it yields or breaks. Our DFT code, VASP or ABINIT gives the forces and stresses, and our own scripts fit the constants to them. Outside our DFT code they also relax the atoms, and they correct VASP's stress for its cutoff.", "caveats": ["The ground state's runs didn't search the filling of the open d or f shell, so a state of lower energy, perhaps with a gap, may have been missed.", "The real crystal is a cubic spinel that is mostly inverse, with Co and Fe mixed on the octahedral sites. This is an ordered model of the wholly inverse one, in Imma, whose a and b axes lie at 45° to the cube's."]}, "notes": ["Our DFT code strained the relaxed crystal, in PBEsol."], "values": {"bulk_modulus_in_GPa": 184, "shear_modulus_in_GPa": 58, "Young's_modulus_in_GPa": 156}, "structure": {"cell": {"a": 5.847, "b": 5.755, "c": 8.224}, "sites": [["Co", "4a", 0, 0, 0], ["Fe", "4c", 0.25, 0.25, 0.25], ["Fe", "4e", 0, 0.25, 0.6224], ["O", "8h", 0, 0.01, 0.2474], ["O", "8i", 0.2408, 0.25, 0.0046]], "relaxed_in": "PBEsol", "starting_structure": "a guess, made by putting its elements into the structure of NiFe2O4 from the Materials Project"}, "notes_on_the_results": {"notes": ["Elastic constants in GPa (atoms relaxed under strains of about 2%, x along a and y in the plane of a and b): C₁₁ = 277, C₁₂ = 137, C₁₃ = 147, C₂₂ = 269, C₂₃ = 149, C₃₃ = 242, C₄₄ = 58.1, C₅₅ = 62.5, C₆₆ = 51.2.", "A polycrystal, by Hill's mean: bulk modulus 184 GPa, shear modulus 57.6 GPa, Young's modulus 156 GPa, Poisson's ratio 0.36."]}, "run_times": {"this_calculation": ["Our DFT code, PBEsol relaxation in a fixed cell for the elastic constants, 7 runs (14 atoms, 12×12×12 k-mesh, spin-polarised): from 2.0 min (3 steps) to 6.0 min (6 steps) on 16 vCPUs, summing to 27 min."]}}